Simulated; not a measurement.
{"material": "amorphous Si₆₀La₂₁B₁₉ oxide", "nominal_atomic_percent": {"B": 6.79, "La": 7.5, "O": 64.29, "Si": 21.43}, "how_its_cells_were_made": "The learned potential PET-MAD-S 1.6 cooled 6 melts of about 98 atoms (starting temperature 3900 to 4400 K) at 110 to 120 K/ps, with its pressure corrected to DFT's, to 45% of their starting temperature, and then to 300 K in a few ps. VASP, in r²SCAN+rVV10 without spin, then relaxed each glass's atoms and volume at 0 K. Springs kept the hot anions from pairing. So fast a quench leaves more disorder than a real glass has, and the composition may really crystallise or unmix.", "cell": "Number 2 of 6. One cell's values scatter about the glass's.", "atoms_in_the_cell": {"B": 6, "La": 8, "O": 63, "Si": 21}, "structure": {"method": "A learned potential's quench, last relaxed in r²SCAN+rVV10 by our DFT code.", "cubic_cell_side_angstrom": 11.121, "positions_angstrom": {"B": [[3.24, 2.23, 0.46], [6.5, 6.34, 0.95], [6.72, 7.69, 8.22], [3.05, 3.55, 4.16], [4.75, 7.11, 6.42], [8.93, 6.91, 9.12]], "La": [[1.94, 7.79, 0.29], [8.82, 8.8, 0.87], [11.1, 9.71, 8.99], [1.24, 4.3, 1.52], [0.48, 4.69, 5.84], [0.24, 0.55, 1.15], [7.78, 6.87, 5.26], [8.55, 4.17, 0.64]], "O": [[5.86, 7.22, 1.79], [5.83, 5.15, 0.62], [7.12, 0.12, 3.99], [5.21, 10.47, 5.52], [3.89, 5.17, 9.94], [9.51, 5.63, 6.63], [1.08, 7.32, 6.4], [7.76, 6.48, 0.53], [10.26, 5.39, 1.91], [9.07, 10.89, 2.09], [2.86, 2.21, 4.46], [5.49, 9.36, 3.11], [11.06, 6.65, 4.2], [10.28, 3.06, 10.67], [3.92, 3.38, 0.8], [3.19, 9.25, 4.31], [4.32, 4.02, 4.13], [10.23, 10.19, 10.91], [7.41, 2.32, 11.1], [7.0, 11.0, 9.83], [11.08, 7.83, 1.71], [3.9, 1.15, 11.06], [1.9, 2.21, 0.65], [8.83, 1.95, 3.71], [0.68, 9.11, 4.37], [7.73, 3.76, 7.38], [1.95, 4.33, 3.93], [8.08, 7.42, 8.13], [6.3, 8.47, 9.26], [6.95, 1.31, 6.35], [8.85, 7.43, 3.09], [5.32, 3.37, 6.49], [1.64, 10.94, 2.79], [9.61, 10.77, 4.62], [6.65, 5.06, 4.85], [9.72, 7.7, 9.83], [6.0, 7.09, 7.26], [1.88, 10.4, 10.64], [1.33, 5.47, 10.46], [10.26, 3.57, 8.02], [2.82, 0.75, 8.68], [9.83, 8.41, 5.84], [10.82, 2.65, 2.3], [9.98, 4.2, 4.39], [1.75, 8.06, 8.9], [0.19, 2.1, 4.85], [1.73, 2.33, 6.8], [6.21, 9.44, 0.55], [10.08, 10.63, 7.23], [6.24, 2.11, 8.71], [8.87, 5.48, 9.21], [3.65, 7.79, 7.06], [0.36, 1.44, 8.93], [7.7, 9.87, 6.15], [2.21, 3.34, 9.11], [3.73, 8.75, 1.15], [3.21, 5.86, 1.25], [1.82, 0.02, 5.46], [8.83, 1.54, 9.03], [4.37, 5.77, 6.07], [4.42, 10.12, 9.75], [5.27, 7.83, 5.2], [2.16, 5.64, 7.91]], "Si": [[10.29, 6.8, 2.7], [9.34, 10.01, 6.01], [3.21, 0.01, 10.1], [5.22, 8.7, 1.67], [1.88, 10.17, 4.14], [4.22, 4.94, 0.42], [5.21, 4.58, 5.37], [1.65, 1.6, 5.33], [6.55, 2.64, 7.22], [4.77, 9.23, 4.56], [0.14, 7.92, 5.22], [9.01, 4.64, 7.78], [8.64, 0.35, 3.51], [1.82, 1.97, 8.38], [5.95, 9.81, 10.09], [10.22, 2.76, 3.79], [2.37, 4.93, 9.37], [6.7, 11.07, 5.54], [2.25, 7.27, 7.6], [10.18, 2.41, 9.22], [7.34, 1.48, 9.76]]}}, "density": {"method": "The volume that VASP's r²SCAN+rVV10 gave after the learned potential's quench.", "known_error": "It was 4% from the measured density (root mean square) in 45 oxide glasses and dense films.", "g_per_cm3": 3.35}, "thermal_conductivity": {"method": "Calculated by the harmonic theory of Allen and Feldman, in r²SCAN+rVV10 without spin, by our plane-wave PAW DFT code. That relaxed the cell's atoms again at its volume, to 0.003 eV/Å, and found its force constants by perturbation theory, at 500 eV and Γ. They were interpolated to 4×4×4 wavevectors, with the long-ranged forces of the Born charges. A mode's diffusivity sums its couplings to the others by the heat flux, and we gave that sum's delta function a Gaussian's standard deviation of 1.4 meV, which is four spacings of the lower half of the modes. The modes have Bose–Einstein statistics, and the structure is frozen at every temperature. Anharmonicity, the long free paths of sound waves, any electrons' heat and a film's interfaces are left out.", "known_error": "It usually reads low, and it failed its check on films. For about 55 bulk oxide glasses at room temperature, it gave a median 0.8 of the measured value, and 0.65 to 1.1 for eight in ten. About a quarter of those were measured as diffusivities, which we multiplied by our own heat capacities. For 19 oxide and nitride films the median was 0.8 too, but that range was 0.5 to 1.6, and it predicted the changes between one laboratory's films no better than assuming none. In–Zn and In–Ga–Zn oxides read 0.45 to 0.75, and no oxide of Hf or Zr could be checked. Other temperatures are nearly unchecked, and the cold values can be much lower still, as Si₃N₄'s was at 100 K.", "at_300_k_w_per_m_k": 0.667, "along_x_y_and_z_at_300_k_w_per_m_k": [0.633, 0.778, 0.589], "by_temperature_w_per_m_k": {"100 K": 0.362, "150 K": 0.48, "200 K": 0.562, "250 K": 0.622, "300 K": 0.667, "400 K": 0.73, "500 K": 0.77, "600 K": 0.797}}, "dielectric_response": {"method": "Perturbation theory in r²SCAN+rVV10 by our DFT code, on a shifted 2×2×2 mesh, with the ions' part from the harmonic modes at Γ. One soft mode can dominate that part in a cell.", "known_error": "These weren't themselves checked against measurements. In 356 oxide cells both constants were a median 2% above those of a method in VASP, whose static constant erred by about 25% against measured oxides. That one was 1.6 to 1.8 times too high for five of nine films with much La or Zr, and only 0.4 to 0.6 of the four highest measured constants, those of Nb₂O₅, SrTa₂O₆, LaLuO₃ and a bismuth borate.", "electronic_dielectric_constant": 2.66, "static_dielectric_constant": 8.09, "mean_born_charges_e": {"B": 2.3, "La": 3.84, "O": -1.8, "Si": 3.27}}, "run_times": ["r²SCAN+rVV10 relaxation, perturbation theory with a field and Allen–Feldman sums in our DFT code (98 atoms): 467 s on 16 vCPUs (AMD EPYC)."]}